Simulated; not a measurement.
{"formula": "KHf2(PO4)3", "space_group": "R-3c", "property": "band gap under pressure", "method": {"name": "r²SCAN, from cells of slightly less and more volume with the shape and atoms relaxed, at 0 K", "program": "dft", "known_error": "In our tests of r²SCAN on nine mostly stiff crystals without moments, the gap's dE/d ln V was on average 1.0 eV from the measured one and its dE/dP 7 meV per GPa, though a soft crystal's error per GPa can be many times that."}, "notes": ["The slopes leave out spin–orbit coupling, which can change them.", "The remaining notes are on the crystal's structure and ground state.", "The gap in r²SCAN is typically 20 to 30% too narrow, by our tests."], "values": {"gap_slope_with_pressure_meV_per_GPa": 33.3, "gap_slope_with_log_volume_eV": -4.36, "least_direct_gap_slope_with_log_volume_eV": -4.35, "hydrostatic_bulk_modulus_GPa": 131}, "structure": {"cell": {"a": 8.73, "c": 23.877}, "sites": [["K", "6b", 0, 0, 0], ["Hf", "12c", 0, 0, 0.1494], ["P", "18e", 0.287, 0, 0.25], ["O", "36f", 0.0258, 0.1982, 0.9041], ["O", "36f", 0.0431, 0.2103, 0.1987]], "relaxed_in": "r²SCAN", "starting_structure": "a calculated one from the Materials Cloud three-dimensional crystals database, as copied in the data set Massive Atomic Diversity"}, "ground_state": {"method": "r²SCAN", "program": "dft", "energy_above_hull_meV_per_atom": 0, "band_gap_eV": 5.8, "band_gap_with_spin_orbit_eV": 5.76, "magnetic_order": "none"}, "notes_on_the_results": {"notes": ["With 2% less and more volume (steps of 0.02 in ln V), and the shape and atoms relaxed, the pressure changes by +2.71 and −2.52 GPa, which is a bulk modulus of 131 GPa. Each 1% of volume changes a by 0.32% and c by 0.37%.", "The r²SCAN gap changes by +83 meV when squeezed and by −91 meV when stretched, so dE/d ln V is −4.36 eV and dE/dP is 33.3 meV per GPa.", "The least direct gap changes by +83 meV when squeezed and by −91 meV when stretched, so its dE/d ln V is −4.35 eV and its dE/dP is 33.3 meV per GPa."]}, "run_times": {"this_property": ["r²SCAN relaxation in a fixed cell, 5 runs (36 atoms, 108 k-points): from 24 s (4 steps) to 44 s (6 steps) on 16 vCPUs (AMD EPYC), summing to 2.5 min.", "r²SCAN single point with band energies, 3 runs (36 atoms, 25 k-points, bands at 27 k-points): 13 to 16 s each on 16 vCPUs (AMD EPYC), summing to 44 s.", "Together these used 52 vCPU-minutes."]}}